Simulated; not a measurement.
{"formula": "Ba12CuAu5", "space_group": "C2/m", "property": "relaxed structure and formation energy", "method": {"name": "r²SCAN+rVV10", "program": "dft", "known_error": "On layered crystals in our tests, it missed measured formation enthalpies by 0.08 eV per atom and volumes by 1.9% on average. Its competing phases and elements may have used any of our builds. Put on one zero, their energies agreed within 0.13 meV per atom in nine of ten, but about one magnetic run in fifty ended in another state."}, "notes": ["A learned potential took the relaxation's first steps, and DFT finished it. No distortion of lower symmetry was looked for, except any that an order of spins or orbitals brings, so the crystal may be unstable against one.", "The values with spin–orbit coupling rest on a further run, with no atom moved and the spins started along c. All the others leave it out.", "The hull is built from a list of measured and predicted phases of these elements, in the same method. Most of those were relaxed by a learned potential and then loosely by DFT, which in a few left the potential's cell as it was.", "In our tests the cohesive energies of 22 transition metals missed by 0.4 eV per atom on average, and a compound carries its elements' errors in proportion.", "The states at the Fermi level are averaged over about 0.1 eV.", "A label such as Ba1 counts that element's sites, in the structure's order.", "The formation energy is relative to bcc Ba, fcc Cu and fcc Au.", "Our list of phases has no other structure of this formula, so none was compared."], "caution": "Some of these results are doubtful; see the notes after them.", "values": {"formation_energy_eV_per_atom": -0.406, "energy_above_hull_meV_per_atom": 34, "cohesive_energy_eV_per_atom": 3.18, "band_gap_eV": 0.0, "states_at_fermi_level_per_eV_per_atom": 0.9, "unenhanced_sommerfeld_coefficient_mJ_per_K2_per_mol_of_atoms": 2.13, "density_g_per_cm3": 5.19, "volume_Å3_per_atom": 47.91, "magnetic_order": "ferromagnetic", "kind_of_order_is_decided_in_this_method": false, "net_moment_μB_per_formula_unit": 0.87, "formation_energy_with_spin_orbit_eV_per_atom": -0.403, "band_gap_with_spin_orbit_eV": 0.0, "dimensions_of_bonding": 2, "is_polar": false, "nearest_neighbours_Å": {"Ba–Cu": 3.22, "Ba–Au": 3.25}, "neighbours": {"Ba1 and Ba4": "3 Au at 3.25 to 3.26 Å", "Ba2 and Ba3": "1 Cu at 3.22 Å and 2 Au at 3.25 Å", "Cu": "6 Ba at 3.22 Å [octahedron]", "Au1, Au2 and Au3": "6 Ba at 3.25 to 3.26 Å [octahedron, angles 86 to 93°]"}, "lowest_mixture_of_other_formulas": [{"formula": "Ba3Au", "space_group": "P6_322", "share_of_atoms": 0.518, "formation_energy_eV_per_atom": -0.397, "structure_is_from": "our own calculations"}, {"formula": "Ba3Au2", "space_group": "R-3", "share_of_atoms": 0.37, "formation_energy_eV_per_atom": -0.629, "structure_is_from": "the Materials Project"}, {"formula": "BaCu", "space_group": "P6_3/mmc", "share_of_atoms": 0.111, "formation_energy_eV_per_atom": -0.016, "structure_is_from": "the Materials Project"}], "energy_above_that_mixture_meV_per_atom": 34}, "structure": {"cell": {"a": 8.149, "b": 14.096, "c": 15.262, "beta": 100.33}, "sites": [["Ba", "4i", 0.1268, 0, 0.381], ["Ba", "4i", 0.2913, 0, 0.8823], ["Ba", "8j", 0.205, 0.1654, 0.1177], ["Ba", "8j", 0.1266, 0.3333, 0.3803], ["Cu", "2a", 0, 0, 0], ["Au", "2d", 0, 0.5, 0.5], ["Au", "4g", 0, 0.3333, 0], ["Au", "4h", 0, 0.1668, 0.5]], "relaxed_in": "r²SCAN+rVV10", "before_relaxation": {"source": "a calculated one from the Alexandria database", "space_group": "C2/m", "cell": {"a": 8.197, "b": 14.541, "c": 15.468, "beta": 90.04}, "sites": [["Ba", "4i", 0.164, 0, 0.3849], ["Ba", "4i", 0.3318, 0, 0.886], ["Ba", "8j", 0.1631, 0.1653, 0.1143], ["Ba", "8j", 0.1643, 0.3334, 0.3845], ["Cu", "2a", 0, 0, 0], ["Au", "2d", 0, 0.5, 0.5], ["Au", "4g", 0, 0.3334, 0], ["Au", "4h", 0, 0.1668, 0.5]]}}, "notes_on_the_results": {"notes": ["The strongest bonds, judged by their lengths, form layers, and the shortest contact between those is Ba–Ba at 4.78 Å.", "The magnetic order is undecided, since no order with opposed spins was tried. DFT often gives a metal weak moments that the real one lacks, so this one's may not be real.", "Its states at the Fermi level have no value with spin–orbit coupling, since the ground state and the further runs with it and without it don't all have the same net moment, which may or may not be the coupling's doing."]}, "run_times": {"relaxation_and_ground_state": ["The learned potential PET-MAD, first guess at the structure, which DFT may not use (18 atoms): 11 s on 4 vCPUs (AMD EPYC).", "r²SCAN+rVV10 single point, 4 runs (18 atoms): from 7 s (45 k-points, light settings) to 50 s (45 k-points, spin-polarised, light settings) on 16 vCPUs, summing to 99 s.", "r²SCAN+rVV10 relaxation, 5 runs (18 atoms): from 20 s (108 k-points, 2 steps) to 5.8 min (48 k-points, spin-polarised, 10 steps) on 16 vCPUs, summing to 11 min.", "r²SCAN+rVV10 single point with band energies (18 atoms, 135 k-points, bands at 103 k-points, spin-polarised): 8.2 min on 16 vCPUs (Intel Xeon).", "r²SCAN+rVV10 single point with density of states (18 atoms, 24 k-points, 192-point k-mesh for the density of states, spin-polarised): 2.5 min on 16 vCPUs (Intel Xeon).", "r²SCAN+rVV10+SOC single point with density of states (18 atoms, 24 k-points, 192-point k-mesh for the density of states): 3.4 min on 16 vCPUs (AMD EPYC).", "Together these used 7.2 vCPU-hours."]}}